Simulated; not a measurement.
{"formula": "CeTe3", "space_group": "Cmcm", "property": "relaxed structure and ground state", "method": {"name": "LDA", "program": "dft", "in_general": "The crystal is relaxed with density functional theory in a plane-wave PAW code, using LDA, the local density approximation, with spin. DFT starts from a learned potential's guess (PET-MAD or PET-OMat) where that lies near the starting structure, and from the starting structure too where the guess goes far. A few collinear magnetic orders are tried wherever a moment survives, and the relaxation keeps the starting symmetry unless such an order lowers it. All this is at 0 K, for perfectly ordered crystals, without zero-point energy, spin–orbit coupling, a Hubbard U or long-range dispersion forces.", "caveats": ["The ground state's runs didn't search the filling of the open d or f shell, so a state of lower energy, perhaps with a gap, may have been missed.", "Its PAW files were made for PBE, and in tests two programs' LDA formation energies typically differed by 0.01 eV per atom, and by 0.02 in oxides."]}, "notes": ["Ce's 4f electrons are in the valence. Functionals often place such levels poorly, and we haven't tested LDA on them."], "structure": {"cell": {"a": 4.329, "b": 24.778, "c": 4.329}, "sites": [["Ce", "4c", 0, 0.1674, 0.25], ["Te", "4c", 0, 0.2969, 0.25], ["Te", "4c", 0, 0.5714, 0.25], ["Te", "4c", 0, 0.9289, 0.25]], "relaxed_in": "LDA", "starting_structure": "a calculated one from the Materials Project", "before_relaxation": {"space_group": "Cmcm", "cell": {"a": 4.391, "b": 26.255, "c": 4.393}, "sites": [["Ce", "4c", 0, 0.1689, 0.25], ["Te", "4c", 0, 0.2951, 0.25], ["Te", "4c", 0, 0.5741, 0.25], ["Te", "4c", 0, 0.9261, 0.25]]}}, "values": {"volume_Å3_per_atom": 29.02, "density_g_per_cm3": 7.48, "formation_energy_eV_per_atom": -0.954, "band_gap_eV": 0.0, "magnetic_order": "antiferromagnetic", "net_spin_moment_μB_per_formula_unit": 0.0, "largest_atomic_spin_moment_μB": 0.52}, "notes_on_the_results": {"notes": ["Relaxed CeTe₃: space group Cmcm, 8 atoms in the primitive cell, 29.02 Å³ per atom, 7.48 g/cm³", "Neighbours: Ce has 9 Te (4 at 3.19, 1 at 3.21 and 4 at 3.22 Å). Te1 has 5 Ce (4 at 3.19 and 1 at 3.21 Å). Te2 has 4 Te at 3.06 Å and 2 Ce at 3.22 Å. Te3 has 4 Te at 3.06 Å and 2 Ce at 3.22 Å.", "The strongest bonds, judged by their lengths, form layers, and the shortest contact between those is Te–Te at 4.14 Å.", "Formation energy: −0.954 eV per atom, from fcc Ce (space group Fm-3m) and trigonal Te (space group P3_121).", "Magnetism: undecided, since the lowest states are too close to rank with confidence. One has a net moment of 0.5 μB per formula unit, and the results here are for another, which is antiferromagnetic, with no net moment. Spins are parallel out to 4.33 Å, and opposed in all of the Ce–Ce pairs at 5.11 Å and in none at 6.12 Å. The spins form (010) layers 4.1 to 8.3 Å apart, two up and two down. The pairs that Te bridges at over 140° are Ce–Te–Ce at 6.12 Å (148°), all parallel. The moments within atomic spheres, whose radii are about 0.4 of each atom's shortest bond and so grow with it, are Ce ±0.52 μB.", "This is the lowest state found from ten collinear starts. On the structure relaxed from parallel spins, rougher runs with fewer k-points give the states these energies in meV per Ce, by the share of Ce–Ce pairs that are opposed: this order (none at 4.33 Å, all at 5.11 Å, none at 6.12 Å and none at 8.59 Å), −0.2; parallel, 0; none at 4.33 Å, all at 5.11 Å, none at 6.12 Å and all at 8.59 Å, +0.7; none at 4.33 Å, none at 5.11 Å, none at 6.12 Å and all at 8.59 Å, +0.9; half at 4.33 Å, half at 5.11 Å, all at 6.12 Å and half at 8.59 Å, +16.1. With each relaxed and with the full k-points, this state lies 0.4 meV per Ce below parallel spins. The list leaves out further states, from +3.4 up.", "Band gap (LDA): none, so it is a metal. The density of states at the Fermi level, averaged over about 0.1 eV, is 1.70 per eV per atom."]}, "run_times": {"this_calculation": ["LDA single point, 8 runs: from 13 s (8 atoms, 160 k-points, light settings) to 4.2 min (16 atoms, 80 k-points, spin-polarised, light settings) on 4 vCPUs, summing to 20 min.", "LDA single point, 6 runs (spin-polarised, light settings): from 21 s (16 atoms, 80 k-points) to 4.0 min (16 atoms, 144 k-points) on 16 vCPUs, summing to 11 min.", "LDA relaxation, 7 runs (spin-polarised): from 61 s (8 atoms, 144 k-points, 8 steps) to 41 min (32 atoms, 144 k-points, 4 steps) on 16 vCPUs, summing to 67 min.", "LDA single point with band energies (16 atoms, 288 k-points, bands at 116 k-points, spin-polarised): 3.9 min on 16 vCPUs (Intel Xeon).", "Together these used 23 vCPU-hours."]}}